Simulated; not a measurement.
{"formula": "RbAg3Ca4F12", "space_group": "Im-3", "property": "electric field gradients and quadrupole couplings", "method": {"name": "r²SCAN", "program": "dft", "known_error": "In our tests on 74 crystals, 83 quadrupole couplings of various elements lay typically 10% from the measured ones, and within 25% four times in five, though small ones can be far off."}, "notes": ["The gradients are for atoms at rest. Vzz is the tensor's principal value of largest size. A coupling is the size of eQVzz/h, for the isotope's tabulated quadrupole moment Q (Stone, IAEA, INDC(NDS)-0833, 2021).", "The remaining notes are on the crystal's structure and ground state.", "r²SCAN puts Cu's and Ag's filled d levels too high, so such a compound's gap is typically 1 to 2 eV too narrow, and can close."], "values": {"sites": {"Rb": {"Vzz_1e21_V_per_m2": 0.0}, "Ag": {"Vzz_1e21_V_per_m2": 15.4, "asymmetry": 0.07}, "Ca": {"Vzz_1e21_V_per_m2": -0.16, "asymmetry": 0.0, "Vzz_axis": "along ⟨111⟩", "isotope": "43Ca", "quadrupole_coupling_size_MHz": 0.158, "highest_NQR_line_MHz": 0.034}, "F": {"Vzz_1e21_V_per_m2": 2.55, "asymmetry": 0.58}}}, "structure": {"cell": {"a": 8.58}, "sites": [["Rb", "2a", 0, 0, 0], ["Ag", "6b", 0, 0.5, 0.5], ["Ca", "8c", 0.25, 0.25, 0.25], ["F", "24g", 0, 0.1873, 0.2962]], "relaxed_in": "r²SCAN", "starting_structure": "a calculated one from the Alexandria database"}, "ground_state": {"method": "r²SCAN", "program": "dft", "energy_above_hull_meV_per_atom": 56, "magnetic_order": "none"}, "notes_on_the_results": {"notes": ["Among the atoms of Ca, Vzz lies along 4 different directions."]}, "run_times": {"this_property": ["r²SCAN single point with electric field gradients (20 atoms, 5×5×5 k-mesh): 14 s on 4 vCPUs (Intel Xeon)."]}}